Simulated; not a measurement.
{"series": "On bare amorphous HfO₂, one Hf atom takes one HCOO after another", "what_changes": "their number", "about": "These values are gathered from the members' own records, and the series may have further members that aren't given here. A pair of members is compared in the methods that have both. The methods disagree on it if two put it in opposite orders, each by more than any stated margin, and it's otherwise too close to tell if one is within that margin. Signs are counted likewise. A percentage is null where the mean size is within the margin. Agreement between methods doesn't show that they're right.", "quantities": [{"quantity": "the energy to take up the last ligand from its acid, in eV", "methods_and_checks": ["A model of a step in thermal atomic layer etching. Materials and reagents are varied systematically, so this pair needn't be a known or workable etch. Each value is the energy of its equation's right side less the left, so a large positive one is a very unfavourable step. What isn't in square brackets is a gas. Each gas is the one written molecule, though some would condense or form dimers, as those of Al and Ga do strongly. Plane-wave PAW DFT, with no zero-point terms. Learned potentials proposed the structures, r²SCAN+rVV10 converged them, and any other method is a single point on those. RPBE has no dispersion term, so can put a state that dispersion binds, as it does a large adsorbed molecule, far too high. This sort missed our check against whether acetylacetone etches oxide powders continuously, a little or not at all, which tests only an order. Over 9 cases, the energy of an atom's whole removal from one flat face in r²SCAN+rVV10 put 7 of 20 like pairs (35%) in the measured order, where the mark was 75% and chance gives 50%. So these energies alone don't tell which oxides an acid etches. No other acid was tested. Split afterwards, 4 of 6 pairs of one valence were right, but only 3 of the other 14. The likely reason is that these energies lack the entropy of the gas that is used up, and so favour a metal that takes more ligands. With two or more ligands on the atom, one search alone can miss a far lower form. "], "members": [{"member": "1", "note": "[surface] + HCOOH → [Hf with 1 HCOO, 1 H]. Its own record lists a doubt.", "r²SCAN+rVV10": -2.89, "HSE06-D3(BJ)": -2.79, "rev-vdW-DF2": -2.49, "RPBE": -1.6, "ωB97M-V": -2.93}, {"member": "2", "note": "[Hf with 1 HCOO, 1 H] + HCOOH → [Hf with 2 HCOO, 2 H]. By a learned potential, the surface with 2 HCOO on its Hf atom and 2 H on its O atoms is metastable by about 0.5 eV. Its own record lists a doubt.", "r²SCAN+rVV10": -1.9, "HSE06-D3(BJ)": -1.77, "rev-vdW-DF2": -1.54, "RPBE": -0.41, "ωB97M-V": -1.96}, {"member": "3", "note": "[Hf with 2 HCOO, 2 H] + HCOOH → [Hf with 3 HCOO, 3 H]. With 3 HCOO, 1 of the surface's own O has changed site. That state's energy includes this, on which the methods can differ much. By a learned potential, the surface with 2 HCOO on its Hf atom and 2 H on its O atoms is metastable by about 0.5 eV. Its own record lists a doubt.", "r²SCAN+rVV10": -1.36, "HSE06-D3(BJ)": -1.22, "rev-vdW-DF2": -1.04, "RPBE": -0.02, "ωB97M-V": -1.33}, {"member": "4", "note": "[Hf with 3 HCOO, 3 H] + HCOOH → [Hf with 4 HCOO, 4 H]. With 3 HCOO, 1 of the surface's own O has changed site. That state's energy includes this, on which the methods can differ much. With 4 HCOO, 1 of the surface's own O has changed site. That state's energy includes this, on which the methods can differ much. With 4 HCOO, a ligand is mainly bonded to a neighbouring Hf atom. By a learned potential, the surface with 4 HCOO on its Hf atom and 4 H on its O atoms is metastable by about 0.5 eV. Its own record lists a doubt.", "r²SCAN+rVV10": -1.06, "HSE06-D3(BJ)": -0.94, "ωB97M-V": -1.11}]}]}